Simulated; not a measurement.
{"title": "First ligand exchange, on hydroxylated monoclinic HfO₂(-111), with 2.3 terminal OH and 2.3 bridging OH per nm²: SiH₃(NSi₂H₆) binds at O–H and loses NSi₂H₆ as disilazane", "sort": "first ligand exchange", "process": "Steps of this sort occur in a precursor's half-cycle of atomic layer deposition. These molecules and this surface are one of many combinations that were calculated for comparison, and need not be a working process.", "equation": "O–H* + SiH₃(NSi₂H₆) → O–SiH₃* + disilazane", "notation": "A star marks what is bound to the surface. NSi₂H₆ is disilylamido.", "surface": "hydroxylated monoclinic HfO₂(-111), with 2.3 terminal OH and 2.3 bridging OH per nm²", "molecules": ["SiH₃(NSi₂H₆), trisilylamine (TSA)", "disilazane"], "series": [{"series": "on several surfaces: SiH₃(NSi₂H₆) binds at X–H and loses NSi₂H₆ as disilazane", "what_changes": "the surface", "here": "hydroxylated monoclinic HfO₂(-111), with 2.3 terminal OH and 2.3 bridging OH per nm²"}, {"series": "on hydroxylated monoclinic HfO₂(-111), with 2.3 terminal OH and 2.3 bridging OH per nm²: SiH₃L binds at O–H and loses L as HL", "what_changes": "the ligand L", "here": "NSi₂H₆"}], "method": {"slab": "The slab was cut from the bulk crystal, with 3 trilayers, of which the lowest is held. Water was split on it, at places that were sought with the learned potential PET-MAD and ranked in r²SCAN+rVV10. Its back has the same ending, which is held too. The cell has r²SCAN+rVV10's own lattice constants. A terminal OH can lean over to bridge two Hf at almost no change of energy, so an adsorbate can move it. On the like face of ZrO₂ every OH is bridging. For this record DFT relaxed all but the 45 held atoms of the slab's 126 (Hf₃₆H₁₂O₇₈), in a periodic cell of 11.87 by 12.09 Å at 114° (1.31 nm²) that is 27.5 Å high.", "dft": "Plane-wave PAW DFT in our DFT code, with a cutoff of 540 eV (around which the plane waves fade out), the Γ point alone, Gaussian smearing of 0.01 eV and a dipole correction. Each gas is one molecule in a box, at the same cutoff. Structures were converged on r²SCAN+rVV10's own forces, to 0.03 eV/Å unless a doubt says otherwise, by our optimiser, in which a learned potential only chooses the next point. Each energy is then a single point with a search for lower electronic states, magnetic ones included. The values in HSE06-D3(BJ), rev-vdW-DF2, RPBE and ωB97M-V are such single points on r²SCAN+rVV10's structures, and not those methods' own minima or saddles. RPBE has no dispersion term, so can put a state that dispersion binds, as it does a large adsorbed molecule, far too high.", "search": "Paths were searched with the potential PET-MAD (PET-MAD-S 1.6, learned from r²SCAN without spin), with D3(BJ) added. From 8 choices of reacting atoms it relaxed 224 poses with the bonds half made, tried to climb from 35 of them to saddles, and drove the bonds from 20 other starts, and found 22 paths, repeats included. The choices were of these sorts: at an OH bonded to one Hf, with that group's own hydrogen; at an OH bonded to two Hf, with that group's own hydrogen; at an OH bonded to two Hf, with the proton of a neighbour, an OH bonded to one Hf; at an OH bonded to one Hf, with the proton of a neighbour, an OH bonded to two Hf; at an O atom bonded to three Hf, with the proton of a neighbour, an OH bonded to two Hf; at an O atom bonded to three Hf, with the proton of a neighbour, an OH bonded to one Hf. A second learned potential made 173 further searches for saddles and relaxed 200 poses of the adsorbed gas. The path that is given began as the second potential's proposal. 9 of the lowest paths were then tried in DFT. The record gives one that runs downhill from the gas if there is one, and otherwise the lowest, preferring those without side reactions. Each saddle has a negative curvature in DFT, and was followed down on both sides. A lower path, or another reaction altogether, may exist. Any barrier between the gas and the path's start wasn't searched for in DFT.", "zero_point_terms": "They are harmonic, from the vibrations of 20 atoms at and around the reacting bonds, with all the others held. Each is for r²SCAN+rVV10's own states, and needn't suit a method whose value is between others.", "warnings": "The optimiser's points go through the program's interface for dynamics, which can warn of a trajectory's energy whenever the search jumps to an unrelated structure. A real change of electronic state at a given structure shows against its single point, and is then listed as a doubt."}, "known_errors": ["This sort of step missed our check against measurements. Against 4 measured apparent activation energies, of silanes with silica's OH and of water with Al–CH₃, with zero-point terms added, r²SCAN+rVV10 was off by 0.27 eV on average (31% of their mean size), and too low in 2. On the same structures the error was 0.26 eV (30%) in HSE06-D3(BJ), 0.28 eV (33%) in rev-vdW-DF2, 0.48 eV (56%) in RPBE. Of 5 differences over 0.3 eV between those cases, r²SCAN+rVV10 had the right sign in 3, and was off by 0.45 eV (55%) on average. One reference was measured in supercritical CO₂, and one is our slope through two measured rates. No barrier of a metal precursor, or on a nitride, was checked. As a rough test of energies, one molecule's ligand exchanges in r²SCAN+rVV10 released this share of a whole cycle's measured heat, which includes the film's condensation: 72% for Al₂O₃.", "In 97 random steps of this kind, searched with one potential, a second search with twice the tries found a path more than 0.1 eV lower, or one with no barrier, in 16, where barriers averaged 0.9 eV. Three slower ones hadn't ended, and neither search can find a mechanism that wasn't among its routes.", "On our structures, mostly of non-metals, VASP's single points repeated 133 of r²SCAN+rVV10's barriers to 0.008 eV on average (1% of their mean size), and 159 reaction energies to 0.012 eV (1%). A finer k-mesh moved such values by under 0.01 eV on average (under 1%), and by 0.17 eV at most.", "Energies are electronic ones, extrapolated to no smearing, with no zero-point, thermal or entropy terms and no spin–orbit coupling. They hold for this slab and coverage, and the slab's size wasn't varied for this case."], "doubts": ["Some of these results are doubtful; see the notes after them."], "reacting_bonds": {"site_and_mechanism": "at an OH bonded to two Hf, with the proton of a neighbour, an OH bonded to one Hf", "bonds_to_form": ["H124–N132", "Si127–O115"], "bonds_to_break": ["O121–H124"], "bonds_free_to_break_or_stay": ["Si127–N132"]}, "outcome": "Two saddles were found on the path. The path's largest rise is from the path's end to the products apart.", "values": [{"quantity": "barrier", "definition": "The energy of saddle 1 less that of the adsorbed complex. It's the path's largest rise from a minimum to a later saddle. The path itself starts 0.19 eV above the latter, and no barrier between those two was calculated.", "eV": {"r²SCAN+rVV10": 0.3, "HSE06-D3(BJ)": 0.26, "rev-vdW-DF2": 0.35, "RPBE": 0.48, "ωB97M-V": 0.48}, "agreement": "The slab's 4 methods with dispersion span 0.22 eV, or 73% of r²SCAN+rVV10's value.", "zero_point_term_to_add_eV": {"r²SCAN+rVV10": -0.09}}, {"quantity": "saddle's energy from the gas", "definition": "The energy of saddle 1 less that of the reactants apart. It's negative where the saddle lies below the gas's level.", "eV": {"r²SCAN+rVV10": -0.67, "HSE06-D3(BJ)": -0.89, "rev-vdW-DF2": -0.44, "RPBE": 0.77, "ωB97M-V": -0.54}, "agreement": "The slab's 4 methods with dispersion agree on the sign, and span 0.45 eV, or 67% of r²SCAN+rVV10's value. RPBE, without dispersion, has the opposite sign to r²SCAN+rVV10.", "zero_point_term_to_add_eV": {"r²SCAN+rVV10": -0.02}}, {"quantity": "reverse barrier", "definition": "The energy of saddle 1 less that of the path's end. It's the largest such rise on the way back from the path's end.", "eV": {"r²SCAN+rVV10": 0.35, "HSE06-D3(BJ)": 0.3, "rev-vdW-DF2": 0.33, "RPBE": 0.4, "ωB97M-V": 0.48}, "agreement": "The slab's 4 methods with dispersion span 0.18 eV, or 51% of r²SCAN+rVV10's value.", "zero_point_term_to_add_eV": {"r²SCAN+rVV10": -0.07}}, {"quantity": "largest rise", "definition": "Each method's own largest rise from one state to a later one, between the reactants and the products, among the states that it calculated. In r²SCAN+rVV10 it's from the path's end to the products apart.", "eV": {"HSE06-D3(BJ)": 0.64, "rev-vdW-DF2": 0.35, "RPBE": 0.77, "ωB97M-V": 0.48}, "zero_point_term_to_add_eV": {"r²SCAN+rVV10": -0.05}}, {"quantity": "adsorption energy"}, {"quantity": "reaction energy", "definition": "The energy of the products apart less that of the reactants apart. It's negative where the step releases energy. The surface after was relaxed from this path's end, and may not be in its lowest form.", "eV": {"r²SCAN+rVV10": -0.55, "HSE06-D3(BJ)": -0.55, "RPBE": -0.19, "ωB97M-V": -0.58}, "zero_point_term_to_add_eV": {"r²SCAN+rVV10": 0.01}}, {"quantity": "reaction energy to the lowest product found", "definition": "The same equation's energy, to the lowest product of a separate search over sites and conformers, which a learned potential proposed and DFT relaxed. No path to that product was calculated. This case's series take this value. Its route or site, before it relaxed: at an O atom bonded to three Hf, with the proton of a neighbour, an OH bonded to one Hf. In it O109 is bonded to Si127, Hf100, Hf107 and Hf97; O121 is bonded to Si127 and Hf97; Si127 is bonded to H129, H128, O121, O109, H130 and Hf97. It's the lower of the two in r²SCAN+rVV10, but in RPBE the product of the plain reaction energy lies lower.", "eV": {"r²SCAN+rVV10": -0.82, "HSE06-D3(BJ)": -0.94, "rev-vdW-DF2": -0.54, "RPBE": -0.03, "ωB97M-V": -0.75}, "agreement": "The slab's 4 methods with dispersion agree on the sign, and span 0.40 eV, or 49% of r²SCAN+rVV10's value."}, {"quantity": "reaction energy before anything leaves", "definition": "The energy of the path's end less that of the reactants apart.", "eV": {"r²SCAN+rVV10": -1.02, "HSE06-D3(BJ)": -1.19, "rev-vdW-DF2": -0.77, "RPBE": 0.37, "ωB97M-V": -1.02}, "agreement": "The slab's 4 methods with dispersion agree on the sign, and span 0.42 eV, or 41% of r²SCAN+rVV10's value. RPBE, without dispersion, has the opposite sign to r²SCAN+rVV10.", "zero_point_term_to_add_eV": {"r²SCAN+rVV10": 0.05}}, {"quantity": "desorption energy of what leaves", "definition": "The energy of the products apart less that of the path's end. It includes the surface's relaxation afterwards, and no barrier to it was searched for.", "eV": {"HSE06-D3(BJ)": 0.64, "rev-vdW-DF2": 0.3, "RPBE": -0.56, "ωB97M-V": 0.44}, "zero_point_term_to_add_eV": {"r²SCAN+rVV10": -0.05}}], "rate_constants": {"about": "log₁₀ of rates in s⁻¹ over one saddle at one site, by harmonic transition-state theory. Each takes its method's energies, and r²SCAN+rVV10's quantum vibrations of the atoms that the zero-point terms cover, with those under 50 cm⁻¹ raised to that. The spread is that of the methods with dispersion. It isn't the whole error, since tunnelling, other paths, anharmonic motion and the other atoms' entropy are left out. None is given where a barrier is too low for the theory, or from a molecule that the method binds by under 3kT. They haven't been checked against measurements, and aren't rates of growth or etching.", "tables": [{"of": "From the gas over saddle 1. It's for a free site and an ideal gas at 1 Torr, and holds while adsorbed molecules mostly desorb again. None is given where they would mostly fill the site. The products lie above this saddle, so the whole step can be far slower.", "rates": [{"celsius": 200, "log10_per_second": {"r²SCAN+rVV10": null, "HSE06-D3(BJ)": null, "rev-vdW-DF2": 3.8, "RPBE": -9.1, "ωB97M-V": null}}, {"celsius": 300, "log10_per_second": {"r²SCAN+rVV10": null, "HSE06-D3(BJ)": null, "rev-vdW-DF2": 3.0, "RPBE": -7.7, "ωB97M-V": 3.8}}, {"celsius": 400, "log10_per_second": {"r²SCAN+rVV10": 4.1, "HSE06-D3(BJ)": null, "rev-vdW-DF2": 2.4, "RPBE": -6.7, "ωB97M-V": 3.1}}]}, {"of": "From the adsorbed complex over saddle 1. The molecule can desorb instead, so this doesn't rank gases by how readily they react. The products lie above this saddle, so the whole step can be far slower.", "rates": [{"celsius": 100, "log10_per_second": {"r²SCAN+rVV10": 9.3, "HSE06-D3(BJ)": 9.9, "rev-vdW-DF2": 8.6, "RPBE": null, "ωB97M-V": 6.8}, "spread_in_decades": 3.1}, {"celsius": 200, "log10_per_second": {"r²SCAN+rVV10": 9.9, "HSE06-D3(BJ)": 10.3, "rev-vdW-DF2": 9.3, "RPBE": null, "ωB97M-V": 7.9}, "spread_in_decades": 2.4}, {"celsius": 300, "log10_per_second": {"r²SCAN+rVV10": 10.2, "HSE06-D3(BJ)": 10.6, "rev-vdW-DF2": 9.8, "RPBE": null, "ωB97M-V": 8.6}, "spread_in_decades": 2.0}, {"celsius": 400, "log10_per_second": {"r²SCAN+rVV10": 10.5, "HSE06-D3(BJ)": 10.8, "rev-vdW-DF2": 10.1, "RPBE": null, "ωB97M-V": 9.1}, "spread_in_decades": 1.7}]}, {"of": "Backwards from the path's end over saddle 1. The molecule can desorb instead, so this doesn't rank gases by how readily they react.", "rates": [{"celsius": 100, "log10_per_second": {"r²SCAN+rVV10": 7.6, "HSE06-D3(BJ)": 8.2, "rev-vdW-DF2": 7.8, "RPBE": null, "ωB97M-V": 5.8}, "spread_in_decades": 2.4}, {"celsius": 200, "log10_per_second": {"r²SCAN+rVV10": 8.3, "HSE06-D3(BJ)": 8.8, "rev-vdW-DF2": 8.4, "RPBE": null, "ωB97M-V": 6.9}, "spread_in_decades": 1.9}, {"celsius": 300, "log10_per_second": {"r²SCAN+rVV10": 8.7, "HSE06-D3(BJ)": 9.1, "rev-vdW-DF2": 8.9, "RPBE": null, "ωB97M-V": 7.6}, "spread_in_decades": 1.5}, {"celsius": 400, "log10_per_second": {"r²SCAN+rVV10": 9.0, "HSE06-D3(BJ)": 9.4, "rev-vdW-DF2": 9.2, "RPBE": null, "ωB97M-V": 8.0}, "spread_in_decades": 1.4}]}]}, "states": {"about": "All of these are r²SCAN+rVV10's, unless a key names another method. An atom's number is its place in the cell, and a bonded neighbour is any atom within about 1.3 times the sum of the covalent radii, which at a saddle can be a mere contact. Energies count from the surface before the step, with any arriving gas far away. An imaginary wavenumber is from DFT's curvature along a direction that the optimiser's model gave, so its size is a lower limit. Stiff vibrations are the harmonic ones above 1300 cm⁻¹, of the atoms around the reacting bonds alone. A slab's gap and edges are those of the whole thin slab at its k-points, surface states and underside included, so they aren't the material's own. Where a molecule has no bound empty level, its LUMO is a state of its box. The dipole is the whole cell's, and is positive where its positive end is on top.", "in_order": [{"state": "the surface before the step", "is": "a minimum", "lengths_Å": {"O121–H124": 0.96}, "stiff_vibrations_per_cm": [3170, 3842], "bonded_neighbours_Å": {"O115": "H118 0.99, Hf108 2.12, Hf92 2.17", "O121": "H124 0.96, Hf97 2.03", "H124": "O121 0.96"}, "bader_charges_e": {"O115": -1.32, "O121": -1.25, "H124": 0.57}, "gap_eV": {"r²SCAN+rVV10": 4.86, "HSE06-D3(BJ)": 5.98}, "band_edges_from_the_vacuum_eV": {"r²SCAN+rVV10": {"highest_filled": -7.01, "lowest_empty": -2.15}, "HSE06-D3(BJ)": {"highest_filled": -7.74, "lowest_empty": -1.76}}, "dipole_e_Å": 0.01}, {"state": "the arriving gas", "is": "a molecule of Si₃NH₉", "lengths_Å": {"Si127–N132": 1.73}, "bonded_neighbours_Å": {"Si127": "H130 1.48, H129 1.48, H128 1.48, N132 1.73", "N132": "Si131 1.73, Si127 1.73, Si133 1.73"}, "bader_charges_e": {"Si127": 2.91, "N132": -2.41}, "homo_lumo_gap_eV": {"r²SCAN+rVV10": 5.72, "HSE06-D3(BJ)": 6.39}}, {"state": "the adsorbed complex", "is": "a minimum off the path, the lowest that was found with the gas whole, which may lie at another site", "energy_eV": -0.97, "lengths_Å": {"Si127–N132": 1.73, "H134–Hf100": 2.25, "H130–Hf107": 2.34}, "bonded_neighbours_Å": {"Hf100": "O79 1.99, O103 2.11, O112 2.13, O94 2.13, O109 2.14, O88 2.24, H134 2.25", "Hf107": "O83 2.01, O96 2.05, O85 2.13, O116 2.15, O109 2.15, O114 2.24, H130 2.34", "Si127": "H128 1.48, H129 1.48, H130 1.51, N132 1.73", "H130": "Si127 1.51, Hf107 2.34", "N132": "Si127 1.73, Si131 1.75, Si133 1.75", "H134": "Si131 1.49, Hf100 2.25"}, "bader_charges_e": {"Hf100": 2.69, "Hf107": 2.71, "Si127": 2.91, "H130": -0.72, "N132": -2.4, "H134": -0.72, "sum over the atoms from the gas": 0.06}, "gap_eV": {"r²SCAN+rVV10": 4.87, "HSE06-D3(BJ)": 5.98}, "dipole_e_Å": 0.24, "other_bonds_since_the_reactants": "Hf100–H134 and Hf107–H130 formed"}, {"state": "the path's start", "is": "a minimum", "energy_eV": -0.78, "lengths_Å": {"H124–N132": 1.8, "Si127–O115": 1.65, "O121–H124": 1.0, "Si127–N132": 1.87}, "other_bonds_since_the_reactants": "Hf108–H129 and H118–O121 formed, and O115–H118 and Si127–H129 parted"}, {"state": "saddle 1", "is": "a saddle", "energy_eV": -0.67, "lengths_Å": {"H124–N132": 1.29, "Si127–O115": 1.65, "O121–H124": 1.23, "Si127–N132": 1.96}, "angles_deg": {"O121–H124–N132": 168, "Si127–N132–H124": 95, "N132–Si127–O115": 98}, "imaginary_wavenumber_per_cm": 767, "bonded_neighbours_Å": {"O115": "Si127 1.65, Hf92 2.13, Hf108 2.28", "O121": "H118 0.96, H124 1.23, Hf97 2.14", "H124": "O121 1.23, N132 1.29", "Si127": "H128 1.48, H130 1.50, H129 1.71, O115 1.65, N132 1.96", "N132": "H124 1.29, Si133 1.76, Si131 1.78, Si127 1.96"}, "bader_charges_e": {"O115": -1.54, "O121": -1.23, "H124": 0.57, "Si127": 3.0, "N132": -2.25}, "gap_eV": {"r²SCAN+rVV10": 4.53, "HSE06-D3(BJ)": 5.49}, "dipole_e_Å": 0.16, "other_bonds_since_the_reactants": "Hf108–H129 and H118–O121 formed, and O115–H118 parted"}, {"state": "intermediate 1", "is": "a minimum", "energy_eV": -0.99, "lengths_Å": {"H124–N132": 1.02, "Si127–O115": 1.64, "O121–H124": 2.51, "Si127–N132": 2.12}, "bonded_neighbours_Å": {"O115": "Si127 1.64, Hf92 2.12, Hf108 2.24", "O121": "H118 0.96, Hf97 2.00", "H124": "N132 1.02", "Si127": "H128 1.48, H130 1.49, H129 1.62, O115 1.64, N132 2.12", "N132": "H124 1.02, Si133 1.78, Si131 1.79, Si127 2.12"}, "bader_charges_e": {"O115": -1.54, "O121": -1.24, "H124": 0.43, "Si127": 2.98, "N132": -2.03}, "gap_eV": {"r²SCAN+rVV10": 4.87, "HSE06-D3(BJ)": 6.0}, "dipole_e_Å": 0.34, "other_bonds_since_the_reactants": "Hf108–H129 and H118–O121 formed, and O115–H118 parted"}, {"state": "saddle 2", "is": "a saddle", "energy_eV": -0.98, "lengths_Å": {"H124–N132": 1.02, "Si127–O115": 1.63, "O121–H124": 2.84, "Si127–N132": 2.45}, "angles_deg": {"O121–H124–N132": 127, "Si127–N132–H124": 91, "N132–Si127–O115": 86}, "imaginary_wavenumber_per_cm": 64, "bonded_neighbours_Å": {"O115": "Si127 1.63, Hf92 2.13, Hf108 2.25", "O121": "H118 0.96, Hf97 1.99", "H124": "N132 1.02", "Si127": "H130 1.48, H128 1.48, H129 1.58, O115 1.63", "N132": "H124 1.02, Si133 1.75, Si131 1.76"}, "bader_charges_e": {"O115": -1.55, "O121": -1.23, "H124": 0.42, "Si127": 2.94, "N132": -1.99}, "gap_eV": {"r²SCAN+rVV10": 4.87, "HSE06-D3(BJ)": 6.0}, "dipole_e_Å": 0.24, "other_bonds_since_the_reactants": "Hf108–H129 and H118–O121 formed, and O115–H118 parted"}, {"state": "the path's end", "is": "a minimum", "energy_eV": -1.02, "lengths_Å": {"H124–N132": 1.01, "Si127–O115": 1.62, "O121–H124": 3.02, "Si127–N132": 3.1}, "bonded_neighbours_Å": {"O115": "Si127 1.62, Hf92 2.15, Hf108 2.26", "O121": "H118 0.96, Hf97 1.99", "H124": "N132 1.01", "Si127": "H130 1.47, H128 1.48, H129 1.54, O115 1.62", "N132": "H124 1.01, Si133 1.71, Si131 1.74"}, "bader_charges_e": {"O115": -1.56, "O121": -1.23, "H124": 0.42, "Si127": 2.95, "N132": -2.01}, "gap_eV": {"r²SCAN+rVV10": 4.87, "HSE06-D3(BJ)": 5.95}, "dipole_e_Å": 0.16, "other_bonds_since_the_reactants": "Hf106–H139, Hf108–H129 and H118–O121 formed, and O115–H118 parted"}, {"state": "the surface after the step", "is": "a minimum", "lengths_Å": {"Si127–O115": 1.62}, "stiff_vibrations_per_cm": [2045, 2231, 2240, 3782], "bonded_neighbours_Å": {"O115": "Si127 1.62, Hf92 2.14, Hf108 2.23", "O121": "H118 0.96, Hf97 2.19, Hf107 2.29", "Si127": "H130 1.48, H128 1.48, H129 1.52, O115 1.62"}, "bader_charges_e": {"O115": -1.56, "O121": -1.27, "Si127": 2.95}, "gap_eV": {"r²SCAN+rVV10": 4.79, "HSE06-D3(BJ)": 5.87}, "band_edges_from_the_vacuum_eV": {"r²SCAN+rVV10": {"highest_filled": -6.72, "lowest_empty": -1.93}, "HSE06-D3(BJ)": {"highest_filled": -7.42, "lowest_empty": -1.55}}, "dipole_e_Å": 0.21, "other_bonds_since_the_reactants": "Hf107–O121 and H118–O121 formed, and O115–H118 parted"}, {"state": "the leaving gas", "is": "a molecule of Si₂NH₇", "lengths_Å": {"H124–N132": 1.01}, "stiff_vibrations_per_cm": [2191, 2196, 2211, 2219, 2236, 2246, 3561], "bonded_neighbours_Å": {"H124": "N132 1.01", "N132": "H124 1.01, Si131 1.72, Si133 1.72"}, "bader_charges_e": {"H124": 0.39, "N132": -1.99}, "homo_lumo_gap_eV": {"r²SCAN+rVV10": 5.85, "HSE06-D3(BJ)": 6.37}}]}, "structures": {"about": "Positions in Å of the reacting groups and the atoms that hold them, with the vacuum along +z. The slab is periodic in its plane, so two bonded atoms may be printed a cell apart. The minima and saddles are r²SCAN+rVV10's.", "the path's start": "Hf92 7.72 5.35 14.50; Hf97 8.28 9.32 14.69; Hf106 10.61 3.46 15.02; Hf108 4.97 7.18 15.15; O115 6.89 6.40 16.13; H118 7.44 9.85 17.30; O121 8.27 9.53 16.92; H124 8.47 8.68 17.42; Si127 6.57 6.84 17.69; H128 6.07 5.77 18.57; H129 4.85 6.94 17.06; H130 6.15 8.23 18.06; Si131 8.19 8.06 19.89; N132 8.28 7.17 18.38; Si133 9.68 6.14 18.31; H134 7.45 9.33 19.69; H135 7.50 7.29 20.96; H136 9.56 8.40 20.34; H137 10.36 6.14 19.63; H138 9.34 4.73 17.99; H139 10.70 6.68 17.35", "saddle 1": "Hf92 7.72 5.36 14.51; Hf97 8.29 9.31 14.74; Hf106 10.61 3.46 15.02; Hf108 4.97 7.17 15.12; O115 6.87 6.42 16.14; H118 7.51 9.88 17.23; O121 8.29 9.44 16.87; H124 8.38 8.41 17.54; Si127 6.45 6.92 17.66; H128 6.11 5.87 18.64; H129 4.84 6.93 17.07; H130 6.06 8.31 18.05; Si131 8.08 8.24 19.87; N132 8.24 7.39 18.32; Si133 9.59 6.25 18.34; H134 7.35 9.51 19.66; H135 7.35 7.40 20.85; H136 9.43 8.56 20.38; H137 10.18 6.25 19.70; H138 9.14 4.88 18.04; H139 10.67 6.73 17.42", "saddle 2": "Hf92 7.75 5.36 14.49; Hf97 8.29 9.31 14.84; Hf106 10.63 3.47 15.07; Hf108 4.97 7.17 15.09; O115 6.79 6.33 16.12; H118 7.56 9.66 17.33; O121 8.32 9.35 16.83; H124 8.97 6.66 17.46; Si127 6.31 6.60 17.66; H128 5.97 5.43 18.49; H129 4.88 7.09 17.23; H130 6.68 7.82 18.40; Si131 8.92 6.95 19.80; N132 8.64 6.13 18.27; Si133 8.93 4.41 18.13; H134 9.02 8.40 19.55; H135 7.78 6.64 20.69; H136 10.17 6.45 20.44; H137 8.71 3.89 19.50; H138 7.97 3.77 17.22; H139 10.32 4.01 17.73", "the path's end": "Hf92 7.75 5.35 14.49; Hf97 8.29 9.31 14.85; Hf106 10.63 3.47 15.09; Hf108 4.97 7.17 15.06; O115 6.76 6.31 16.14; H118 7.61 9.77 17.34; O121 8.34 9.42 16.83; H124 9.16 6.61 17.57; Si127 6.22 6.55 17.65; H128 5.98 5.32 18.44; H129 4.84 7.14 17.33; H130 6.88 7.61 18.43; Si131 9.34 6.76 19.92; N132 9.18 5.99 18.37; Si133 9.23 4.31 18.06; H134 9.48 8.21 19.69; H135 8.14 6.50 20.75; H136 10.51 6.23 20.65; H137 9.23 3.65 19.39; H138 8.08 3.79 17.28; H139 10.47 3.78 17.39"}, "notes_on_the_results": {"doubts": ["By the path's start, Hf108–H129 formed, and O115–H118 and Si127–H129 parted too. The equation doesn't show that, and the energies include it."]}, "run_times": ["search for the step's paths with the learned potential PET-MAD and D3(BJ) (139 atoms): 6,969 s on 16 vCPUs (AMD EPYC).", "first guesses at the step's saddles with the learned potential PET-MAD and D3(BJ) (139 atoms): 445 s on 16 vCPUs (AMD EPYC).", "searches for saddles and their ends with a learned potential, and not DFT, 3 runs (139 atoms): 27 to 659 s each on one shared H100.", "turning groups about their bonds, with no energies: 2 s on 4 vCPUs (AMD EPYC).", "relaxations with a learned potential, and not DFT, 2 runs (129 to 139 atoms): 30 to 42 s each on one shared H100.", "checks of the proposed structures with the learned potential PET-MAD and D3(BJ), 2 runs (139 atoms): 80 to 1,996 s each on 8 vCPUs (AMD EPYC).", "r²SCAN+rVV10 relaxation in our DFT code, with the learned potential PET-MAD choosing the steps, 11 runs (126 to 139 atoms): 44 to 681 s each on 16 vCPUs (AMD EPYC, AMD EPYC 9755, Intel Xeon).", "r²SCAN+rVV10 single point in our DFT code, with a search for lower electronic states, 16 runs (126 to 139 atoms): 99 to 376 s each on 16 vCPUs (AMD EPYC, Intel Xeon).", "r²SCAN+rVV10 relaxation of a molecule in our DFT code, with the learned potential PET-MAD choosing the steps, 3 runs (10 to 13 atoms): 19 to 25 s each on 8 vCPUs (AMD EPYC).", "r²SCAN+rVV10 single point of a molecule in our DFT code, with a search for lower electronic states, 3 runs (10 to 13 atoms): 23 to 39 s each on 8 vCPUs (AMD EPYC, Intel Xeon).", "r²SCAN+rVV10 search for saddles and their ends in our DFT code, with the learned potential PET-MAD choosing the steps, 3 runs (139 atoms): 546 to 3,116 s each on 16 vCPUs (AMD EPYC, AMD EPYC 9755).", "search for the lowest product with the learned potential PET-MAD and D3(BJ) (139 atoms): 427 s on 16 vCPUs (Intel Xeon).", "rev-vdW-DF2 single point in our DFT code, with a search for lower electronic states, 2 runs (126 to 129 atoms): 54 to 252 s each on 16 vCPUs (AMD EPYC, Intel Xeon).", "RPBE single point in our DFT code, with a search for lower electronic states, 2 runs (126 to 129 atoms): 48 to 99 s each on 16 vCPUs (AMD EPYC, Intel Xeon).", "HSE06-D3(BJ) single point in our DFT code, with a search for lower electronic states (129 atoms): 821 s on 16 vCPUs (AMD EPYC).", "ωB97M-V single point in our DFT code, with a search for lower electronic states (129 atoms): 2,782 s on 16 vCPUs (Intel Xeon).", "rev-vdW-DF2 single point of a molecule in our DFT code, with a search for lower electronic states, 2 runs (10 to 13 atoms): 24 to 25 s each on 8 vCPUs (AMD EPYC, Intel Xeon).", "RPBE single point of a molecule in our DFT code, with a search for lower electronic states, 2 runs (10 to 13 atoms): 12 to 13 s each on 8 vCPUs (AMD EPYC, Intel Xeon).", "HSE06-D3(BJ) single point of a molecule in our DFT code, with a search for lower electronic states, 2 runs (10 to 13 atoms): 27 to 32 s each on 8 vCPUs (AMD EPYC, Intel Xeon).", "ωB97M-V single point of a molecule in our DFT code, with a search for lower electronic states, 2 runs (10 to 13 atoms): 98 to 128 s each on 8 vCPUs (AMD EPYC, Intel Xeon).", "HSE06-D3(BJ) single point in our DFT code, with a search for lower electronic states (126 atoms): 24 s on one H200.", "ωB97M-V single point in our DFT code, with a search for lower electronic states (126 atoms): 51 s on one H200.", "rev-vdW-DF2 single points on 6 structures in our DFT code, with a search for lower electronic states (139 atoms): 378 s on 16 vCPUs (AMD EPYC).", "RPBE single points on 6 structures in our DFT code, with a search for lower electronic states (139 atoms): 1,507 s on 16 vCPUs (Intel Xeon).", "HSE06-D3(BJ) single points on 6 structures in our DFT code, with a search for lower electronic states (139 atoms): 4,529 s on 16 vCPUs (AMD EPYC).", "ωB97M-V single points on 6 structures in our DFT code, with a search for lower electronic states (139 atoms): 12,836 s on 16 vCPUs (AMD EPYC).", "r²SCAN+rVV10 force constants by finite differences in our DFT code, 7 runs (126 to 139 atoms): 693 to 3,918 s each on 16 vCPUs (AMD EPYC, AMD EPYC 9R45, Intel Xeon).", "r²SCAN+rVV10 force constants by finite differences in our DFT code, 2 runs (10 to 13 atoms): 291 to 493 s each on 8 vCPUs (AMD EPYC, Intel Xeon)."]}